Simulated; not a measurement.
{"formula": "C10H14MnN8O2", "space_group": "P-1", "property": "lattice thermal conductivity", "of": {"temperature_K": 600}, "method": {"name": "the phonons' Boltzmann equation with three-phonon, four-phonon and isotope scattering but none by spins, and wave-like tunnelling between branches, on forces from r²SCAN+rVV10", "program": "The DFT code, phono3py 4.13 and FourPhonon 1.3, with our own scripts for the force constants", "known_error": "In our tests near 300 K, some in PBEsol, crystals that were too anharmonic for this method or had imaginary modes came out at 0.3 to 4 times the measured value."}, "notes": ["The forces are those of the antiferromagnetic state that was calculated, at 0 K. Heat that the spins carry is left out, and so is their scattering of phonons. That scattering would lower the lattice's part, above all where the spins are disordered. In our test at 300 K, MnF₂, MnO and MnTe, and NiO and Fe₂O₃ with a U, came out at 0.7 to 1.4 times their measured conductivities, but Cr₂O₃ at 3.4 times.", "An element's sites are numbered in the order in which the structure lists them.", "Wavevectors q are in the reciprocal axes of the conventional cell.", "The remaining notes are on the crystal's structure and ground state.", "Without a U, the gap in r²SCAN+rVV10 of a compound with moments on an open d shell can be several times too narrow.", "r²SCAN+rVV10 can choose the wrong magnetic order, or give one to a crystal that really has none."], "caution": "Some of these results are doubtful; see the notes after them.", "structure": {"cell": {"a": 6.258, "b": 7.392, "c": 8.09, "alpha": 99.92, "beta": 104.8, "gamma": 103.12}, "sites": [["Mn", "1a", 0, 0, 0], ["C", "2i", 0.1485, 0.8062, 0.535], ["C", "2i", 0.2075, 0.634, 0.9068], ["C", "2i", 0.2476, 0.3314, 0.871], ["C", "2i", 0.423, 0.6853, 0.4059], ["C", "2i", 0.453, 0.1246, 0.2914], ["O", "2i", 0.2485, 0.1277, 0.2636], ["N", "2i", 0.1607, 0.771, 0.964], ["N", "2i", 0.2365, 0.1774, 0.8934], ["N", "2i", 0.2684, 0.4946, 0.8317], ["N", "2i", 0.3816, 0.7931, 0.5564], ["H", "2i", 0.0295, 0.6635, 0.5077], ["H", "2i", 0.0955, 0.8698, 0.4245], ["H", "2i", 0.1421, 0.8947, 0.6546], ["H", "2i", 0.3233, 0.5347, 0.3735], ["H", "2i", 0.3945, 0.3044, 0.5627], ["H", "2i", 0.3696, 0.7431, 0.2914], ["H", "2i", 0.5103, 0.0497, 0.1891]], "relaxed_in": "r²SCAN+rVV10", "starting_structure": "a measured one from the Crystallography Open Database"}, "values": {"conductivity_W_per_m_K": null}, "ground_state": {"method": "r²SCAN+rVV10", "program": "dft", "energy_above_hull_meV_per_atom": 222, "magnetic_order": "antiferromagnetic"}, "notes_on_the_results": {"notes": ["The conductivity isn't settled, since at 600 K the calculated widths of its phonons are on average 72.3% of their frequencies, counting none as over 100%, and we trust this perturbation theory only up to 8%. Without four-phonon scattering, whose calculated rates are unsure once they are so high, the mean width would be 9.1%. The fitted force constants give no imaginary phonon.", "Much of the heat would pass by tunnelling between modes, which this method overestimates in a crystal of weakly bound layers, chains or molecules. The solution itself came to 5.16 W/(m K), as a mean over directions. That and the figures below may be far off, and count as no values. In our tests, crystals that were too anharmonic mostly came out at 0.4 to 0.9 times their measured conductivities, but CuI at 4 times. The force constants were fitted to the forces in 70 randomly displaced supercells, with Born charges found by perturbation theory with PBEsol+U, on the crystal as relaxed in that, with a U of 3.9 eV on Mn.", "By direction, the solution came to 4.65 W/(m K) along a, 6.63 along b and 4.21 along c. The lowest isn't settled, since much of it is tunnelling between modes, which this method overestimates across weakly bound layers or chains. The middle principal value, 4.61, may be too high, since 100% of it is tunnelling between modes, which this method overestimates across weakly bound chains or molecules.", "The heat capacity is 2.70 MJ/(m³ K). In displacements as large as classical thermal motion's, the cubic forces are 22% of the harmonic ones. The strongest bonds set that figure, which says little of a loosely held atom. Over all the modes, most of which carry little heat, the phonons' widths are on average 72.3% of their frequencies, and would be 9.1% without four-phonon scattering. Four-phonon collisions make 91% of the scattering of those that carry the heat.", "Half of the heat is carried by phonons below 41 cm⁻¹, and nine tenths below 260, in a spectrum that reaches 3157 and whose widest gap runs from 2302 to 3013. Half is carried by free paths of over 0.21 nm, in modes that hold 0.49% of the heat capacity. Half is carried by phonons that are faster than 2.2 km/s, and half by those that live longer than 0.10 ps. These medians follow whichever modes still carry the heat, so more scattering can raise them.", "By frequency, in steps of 200 cm⁻¹ from zero, the shares of the heat are 88, 5, 0, 2, 0 and 0%, with 5% above 1200. By branch, counted from the lowest at each wavevector, the first 6 carry 16, 36, 23, 2, 1 and 1%, and the other 99 together 21%.", "These are the 8 modes with the largest shares of the heat on this mesh of 125 wavevectors, each with its number of equivalent wavevectors, its frequency, speed and lifetime, and their joint share: branch 2 at q = (0, 1/5, 0), ×2, 21 cm⁻¹, 3.2 km/s, 0.24 ps, 7.0%; branch 3 at q = (0, 1/5, 0), ×2, 41 cm⁻¹, 4.1 km/s, 0.14 ps, 6.8%; branch 2 at q = (1/5, 0, −1/5), ×2, 26 cm⁻¹, 2.4 km/s, 0.21 ps, 3.7%; branch 3 at q = (0, 1/5, −1/5), ×2, 42 cm⁻¹, 3.6 km/s, 0.10 ps, 3.7%; branch 3 at q = (1/5, 0, −1/5), ×2, 46 cm⁻¹, 2.7 km/s, 0.15 ps, 3.5%; branch 2 at q = (0, 1/5, −1/5), ×2, 25 cm⁻¹, 2.2 km/s, 0.25 ps, 3.4%; branch 1 at q = (0, 1/5, −1/5), ×2, 19 cm⁻¹, 2.5 km/s, 0.17 ps, 2.9%; branch 3 at q = (0, 0, 1/5), ×2, 34 cm⁻¹, 3.5 km/s, 0.07 ps, 2.2%. The modes nearest Γ also stand for the longer waves that the mesh misses, so their shares, and those of the lowest frequencies, depend on the mesh. The four-phonon rates are sampled at random, so the lifetime and share of a mode that is scattered mostly that way can be far off.", "It would be 5% higher without four-phonon scattering, the same with one isotope of each element, and the same by relaxation times. Tunnelling between modes gives 100% of it, or 5.1 W/(m K), which is left out of the shares of the heat above. In grains of 100 nm, whose walls scatter every phonon, it is 5.16 W/(m K), or 100% as much. That includes 5.1 W/(m K) of tunnelling, which was calculated again with the walls' scattering added to the modes' widths. Of the heat in those grains, tunnelling aside, half is carried below 41 cm⁻¹ and nine tenths below 260, and the lowest three branches carry 74%. Tunnelling isn't calculated again for the mean values without four-phonon scattering and with one isotope of each element, but is held at 5.1 W/(m K).", "By the fitted force constants, the lowest optical mode at Γ is 61 cm⁻¹, with 38% of its kinetic energy on C (13% on C5), 30% on N (14% on N1 and 11% on N4) and 24% on O; and the lowest mode of the waves that double the cell, at q = (0, 0, 1/2), is 28 cm⁻¹, moving the atoms mostly along b, with 36% of its kinetic energy on N (13% on N3 and 11% on N2), 27% on C, 23% on Mn and 10% on O. Under 40 cm⁻¹ the fit can be off by tens of cm⁻¹, and can hide a weak instability. A mode can be low because its atoms are heavy, so these shares needn't show which atom is held most loosely.", "At 600 K its phonons are strongly damped. Heat then also shifts their frequencies, which is left out, and can change the value by a third or more. The widths and the four-phonon share may be too high, and the conductivity too low, since the crystal has stiff bonds, with phonons up to 3157 cm⁻¹, and where such bonds swing, as in a molecular ion, this method can overstate four-phonon scattering. Hydrogen's zero-point motion is large, and its effect on the force constants is left out. In our test, r²SCAN gave LiH 1.5 times its measured conductivity, and NaH 3 times a pressed pellet's.", "In its harmonic spectrum, by frozen waves, a mode at Γ or on the zone's boundary is too soft, beside the calculation's noise, to be sure of its frequency or that it's real.", "The remaining notes are on the crystal's structure and ground state.", "Its volume ends 7% smaller than in the measured structure from which it began. The calculation leaves out thermal and zero-point expansion."]}, "run_times": {"this_property": ["Drawing of randomly displaced supercells: 16 s on 4 vCPUs (AMD EPYC).", "r²SCAN+rVV10 single point, 74 runs (spin-polarised): from 15 s (210 atoms, 1 k-point) to 80 s (350 atoms, 4 k-points) on 16 vCPUs (AMD EPYC), summing to 45 min.", "PBEsol+U single point (70 atoms, 16 k-points, spin-polarised): 18 s on 16 vCPUs (AMD EPYC).", "PBEsol+U relaxation, 3 runs (70 atoms, spin-polarised): from 11 s (12 k-points, 2 steps) to 89 s (16 k-points, 19 steps) on 16 vCPUs (AMD EPYC), summing to 2.6 min.", "PBEsol+U single point with band energies, 2 runs (70 atoms, 60 k-points, spin-polarised): 95 s (bands at 59 k-points) and 1.8 min (bands at 96 k-points) on 16 vCPUs (AMD EPYC).", "PBEsol+U DFPT permittivity and Born charges with their ground state (70 atoms, 12 k-points, further k-points of its own for the field's response, spin-polarised): 1.7 min on 16 vCPUs (AMD EPYC).", "phono3py and FourPhonon, phonon Boltzmann transport with three-phonon scattering and randomly sampled four-phonon processes, after a fit of force constants to given forces (35 atoms, 125 three-phonon q-points): 43 min on 32 vCPUs (AMD EPYC).", "Together these used 37 vCPU-hours."]}}